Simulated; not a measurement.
{"material": "amorphous Al₀.₅Si₀.₅O₀.₃₉N₀.₉₁ on Si", "family": "amorphous insulators on silicon, germanium and other cubic channels", "design": {"channel": "Si", "host": "Si", "guest": "Al", "share": 0.5, "nitrogen": 0.7}, "what": "one cell of amorphous Al₀.₅Si₀.₅O₀.₃₉N₀.₉₁", "formula": "Al29N53O22Si29", "method": "Quenched from the melt with the learned potential PET-MAD, which also gave the vibrations, and relaxed with its cell in r²SCAN (our DFT code). The gap with vibrations is from one snapshot, so its difference from the gap at rest is noisy. A gap is at Γ. It passes over one filled level for every 20 anions, and up to as many empty ones that are spread over fewer than ten atoms. The optical permittivity is from r²SCAN in VASP.", "check_against_measurements": {"summary": "This method failed its check, against internal photoemission from one group on 12 channels and photoemission from seven groups on silicon. Between channels, a change in the insulator's conduction edge over the channel's valence edge was 0.68 eV off (root mean square), where 0.5 was allowed and predicting no change gives 0.70. A change of insulator was 0.69 eV off for electrons, against 0.64, and 0.87 for holes, against 0.92. Without silica, both were about twice as far off as predicting no change. Against internal photoemission, the conduction edges of insulators other than silica lay 0.5 eV too low on silicon, on average, and 0.5 eV too high on germanium. Barriers for holes were 0.7 eV too high on average, and Al₂O₃'s and HfO₂'s on silicon 0.9 to 2.3 eV too high. Nine of the alloy channels weren't compared, SiGe among them. The channel's gap, which the barrier for electrons subtracts, is unchecked, as are the density, the permittivity and the bonds.", "properties": {}}, "caveats": ["By our own rule, a cell is partly crystallised if its cations' strongest Bragg peak is over half a perfect crystal's. Glassy ones have 0.15 to 0.4 of it, and some lie between.", "The hybrid's gaps of these glasses can miss those of real films by about 2 eV either way. Silica's is 9.9 eV against a measured 8.9 (Afanas'ev and Stesmans, 2000)."], "quench_ps": 14.1, "partly_crystallised": false, "density_g_cm3": 2.573, "optical_permittivity_zz": 3.34, "gap_ev": {"r2scan": 3.155, "hse06": 4.037, "dielectric_dependent_pbe0": 5.197, "dielectric_dependent_pbe0_with_vibrations": 4.825}, "cations": {"Al": {"anions_around": 4.0, "median_bond_angstrom": 1.858}, "Si": {"anions_around": 3.828, "median_bond_angstrom": 1.713}}, "largest_force_left_ev_angstrom": 0.033, "structure_from_learned_potential": {"lattice_angstrom": [[12.033, 0.0, 0.0], [0.0, 12.033, 0.0], [0.0, 0.0, 12.033]], "sites_fractional": [["Si", 0.706, 0.189, 0.3211], ["N", 0.0802, 0.1472, 0.3635], ["Al", 0.4432, 0.8287, 0.5755], ["N", 0.696, 0.2955, 0.2109], ["N", 0.8618, 0.3257, 0.0589], ["N", 0.1187, 0.0419, 0.9518], ["Al", 0.9483, 0.1848, 0.2871], ["N", 0.1248, 0.6377, 0.4561], ["N", 0.5586, 0.4961, 0.1614], ["Al", 0.6245, 0.9813, 0.4384], ["Si", 0.4503, 0.8355, 0.0232], ["N", 0.9539, 0.1064, 0.1334], ["Al", 0.0619, 0.9982, 0.0878], ["Si", 0.0401, 0.0728, 0.6167], ["Si", 0.4934, 0.9821, 0.8059], ["Al", 0.9885, 0.3656, 0.844], ["Al", 0.8547, 0.0064, 0.2105], ["O", 0.268, 0.3463, 0.6412], ["O", 0.5227, 0.8737, 0.452], ["Si", 0.1725, 0.2728, 0.6936], ["N", 0.7278, 0.4945, 0.9788], ["Al", 0.7843, 0.6345, 0.9545], ["Al", 0.7213, 0.0945, 0.9263], ["Al", 0.8565, 0.8133, 0.3404], ["Al", 0.9876, 0.4262, 0.5916], ["N", 0.6754, 0.0798, 0.0727], ["N", 0.6538, 0.6758, 0.0942], ["Al", 0.1591, 0.1548, 0.2245], ["Si", 0.8209, 0.3715, 0.1905], ["N", 0.797, 0.5118, 0.1988], ["N", 0.6091, 0.0943, 0.5411], ["Al", 0.6443, 0.2276, 0.0823], ["O", 0.4763, 0.6963, 0.292], ["N", 0.8332, 0.8856, 0.7019], ["N", 0.9831, 0.9912, 0.5235], ["N", 0.3317, 0.7802, 0.4812], ["N", 0.5141, 0.9075, 0.6871], ["Si", 0.367, 0.612, 0.7263], ["N", 0.3111, 0.1992, 0.9877], ["Si", 0.4208, 0.4171, 0.4577], ["Al", 0.3778, 0.2179, 0.1083], ["Si", 0.9167, 0.5959, 0.1841], ["O", 0.3723, 0.9176, 0.2675], ["O", 0.4103, 0.493, 0.7457], ["N", 0.3147, 0.8912, 0.0415], ["O", 0.2656, 0.2575, 0.4273], ["Si", 0.0677, 0.3956, 0.2153], ["Si", 0.1759, 0.7237, 0.8462], ["Al", 0.256, 0.9613, 0.9093], ["N", 0.9104, 0.6636, 0.0517], ["N", 0.0879, 0.2734, 0.1403], ["O", 0.319, 0.4984, 0.4776], ["N", 0.1242, 0.1786, 0.5895], ["N", 0.6126, 0.0735, 0.8075], ["N", 0.8216, 0.1139, 0.315], ["N", 0.6564, 0.2586, 0.6824], ["Al", 0.9709, 0.6305, 0.5002], ["Si", 0.2661, 0.7382, 0.0696], ["O", 0.0951, 0.3744, 0.4908], ["N", 0.4415, 0.2663, 0.797], ["O", 0.2939, 0.2228, 0.2248], ["O", 0.5083, 0.2592, 0.1333], ["Si", 0.2685, 0.9103, 0.1844], ["N", 0.4988, 0.8579, 0.891], ["Si", 0.6678, 0.11, 0.6673], ["N", 0.6088, 0.0651, 0.2968], ["Si", 0.7759, 0.3663, 0.9384], ["Al", 0.5845, 0.2406, 0.8148], ["Si", 0.0461, 0.9748, 0.3968], ["O", 0.8996, 0.7601, 0.4855], ["Si", 0.3461, 0.1811, 0.8485], ["Si", 0.8675, 0.012, 0.752], ["N", 0.0291, 0.5115, 0.1458], ["O", 0.9107, 0.4991, 0.4592], ["Al", 0.1677, 0.194, 0.9502], ["N", 0.0112, 0.0464, 0.746], ["N", 0.5617, 0.8855, 0.1113], ["N", 0.8441, 0.3563, 0.8155], ["N", 0.4273, 0.3728, 0.3256], ["O", 0.759, 0.902, 0.4354], ["N", 0.7916, 0.8616, 0.1682], ["N", 0.943, 0.6979, 0.2764], ["N", 0.8646, 0.047, 0.8934], ["Si", 0.0023, 0.0888, 0.8807], ["N", 0.2004, 0.7808, 0.1889], ["Al", 0.8079, 0.2722, 0.692], ["Al", 0.604, 0.2569, 0.5366], ["Al", 0.0666, 0.7947, 0.2674], ["Si", 0.8834, 0.8066, 0.0591], ["N", 0.6771, 0.2593, 0.9374], ["N", 0.9273, 0.34, 0.2874], ["N", 0.8101, 0.1139, 0.6768], ["O", 0.0595, 0.3516, 0.7151], ["N", 0.0179, 0.2318, 0.9273], ["Al", 0.0503, 0.5904, 0.0134], ["Si", 0.5321, 0.7885, 0.7675], ["N", 0.4891, 0.3572, 0.5557], ["Al", 0.5496, 0.369, 0.2317], ["N", 0.406, 0.704, 0.0631], ["N", 0.177, 0.0151, 0.1834], ["Al", 0.4062, 0.3608, 0.6865], ["O", 0.8807, 0.3253, 0.5728], ["N", 0.1769, 0.6732, 0.9802], ["O", 0.9979, 0.8717, 0.0616], ["Al", 0.1802, 0.498, 0.4303], ["Si", 0.2942, 0.3281, 0.3134], ["O", 0.2236, 0.8454, 0.8299], ["N", 0.9625, 0.9271, 0.2928], ["Al", 0.424, 0.8113, 0.3565], ["N", 0.7021, 0.291, 0.4233], ["O", 0.0139, 0.5141, 0.8811], ["Si", 0.6834, 0.8106, 0.0819], ["N", 0.1291, 0.8611, 0.3995], ["O", 0.047, 0.7166, 0.8075], ["O", 0.243, 0.6364, 0.7632], ["Si", 0.9694, 0.2333, 0.0643], ["Si", 0.1363, 0.2408, 0.4636], ["Al", 0.7795, 0.7878, 0.801], ["Si", 0.6076, 0.0078, 0.1689], ["N", 0.9834, 0.5666, 0.6466], ["Si", 0.6811, 0.5372, 0.1098], ["O", 0.8483, 0.6514, 0.8184], ["Al", 0.859, 0.8869, 0.5507], ["N", 0.2116, 0.2072, 0.8055], ["N", 0.3707, 0.0417, 0.8393], ["Al", 0.5041, 0.6401, 0.165], ["Al", 0.838, 0.3721, 0.4344], ["N", 0.4481, 0.7098, 0.6839], ["N", 0.7741, 0.8076, 0.9605], ["O", 0.6509, 0.7297, 0.7793], ["Si", 0.2001, 0.7567, 0.4576], ["N", 0.1853, 0.4163, 0.2945], ["Si", 0.9728, 0.6082, 0.7759]]}, "structure_after_r2scan": {"lattice_angstrom": [[12.142, -0.075, 0.105], [-0.075, 11.771, -0.141], [0.105, -0.141, 12.154]], "sites_fractional": [["Si", 0.7065, 0.1887, 0.3212], ["N", 0.0773, 0.1457, 0.3627], ["Al", 0.4418, 0.83, 0.5728], ["N", 0.6936, 0.2954, 0.2136], ["N", 0.8611, 0.3229, 0.0613], ["N", 0.1209, 0.0412, 0.9494], ["Al", 0.9483, 0.1875, 0.2854], ["N", 0.1244, 0.6436, 0.4594], ["N", 0.5569, 0.4923, 0.1607], ["Al", 0.6266, 0.9805, 0.4376], ["Si", 0.4509, 0.8309, 0.0201], ["N", 0.9564, 0.1056, 0.1335], ["Al", 0.0639, 0.9978, 0.0846], ["Si", 0.0392, 0.0709, 0.6173], ["Si", 0.4944, 0.9807, 0.8084], ["Al", 0.9917, 0.3625, 0.8432], ["Al", 0.8576, 0.0034, 0.2106], ["O", 0.2737, 0.3435, 0.6415], ["O", 0.5218, 0.874, 0.4498], ["Si", 0.1771, 0.2693, 0.6923], ["N", 0.7288, 0.4934, 0.9809], ["Al", 0.7928, 0.6291, 0.9521], ["Al", 0.7206, 0.0941, 0.9269], ["Al", 0.8599, 0.8107, 0.3488], ["Al", 0.9906, 0.4231, 0.5933], ["N", 0.6749, 0.0795, 0.0719], ["N", 0.6468, 0.6767, 0.1015], ["Al", 0.1571, 0.1586, 0.2223], ["Si", 0.8191, 0.3721, 0.1928], ["N", 0.7945, 0.5145, 0.1969], ["N", 0.6135, 0.094, 0.5431], ["Al", 0.6424, 0.2284, 0.084], ["O", 0.4652, 0.6961, 0.2905], ["N", 0.832, 0.881, 0.7031], ["N", 0.9779, 0.9932, 0.5226], ["N", 0.3276, 0.7912, 0.4814], ["N", 0.5103, 0.9078, 0.6869], ["Si", 0.3621, 0.6093, 0.7206], ["N", 0.3087, 0.2167, 0.9843], ["Si", 0.4194, 0.4156, 0.4634], ["Al", 0.3749, 0.2242, 0.1045], ["Si", 0.9147, 0.5974, 0.1818], ["O", 0.3689, 0.9216, 0.2668], ["O", 0.4079, 0.4934, 0.7536], ["N", 0.3165, 0.889, 0.0413], ["O", 0.2638, 0.2579, 0.4232], ["Si", 0.0675, 0.4017, 0.2181], ["Si", 0.1766, 0.7215, 0.8457], ["Al", 0.259, 0.9602, 0.9127], ["N", 0.9111, 0.6624, 0.0496], ["N", 0.0869, 0.2769, 0.143], ["O", 0.3184, 0.4988, 0.485], ["N", 0.128, 0.1746, 0.587], ["N", 0.614, 0.0731, 0.8084], ["N", 0.8223, 0.1154, 0.3126], ["N", 0.6595, 0.2612, 0.6849], ["Al", 0.9741, 0.6313, 0.508], ["Si", 0.2667, 0.7354, 0.0681], ["O", 0.0976, 0.3742, 0.4937], ["N", 0.4464, 0.2653, 0.7947], ["O", 0.2906, 0.2299, 0.2202], ["O", 0.5061, 0.252, 0.1371], ["Si", 0.2679, 0.9113, 0.1836], ["N", 0.4981, 0.8514, 0.8873], ["Si", 0.6687, 0.1085, 0.6689], ["N", 0.6115, 0.0643, 0.2977], ["Si", 0.779, 0.3631, 0.9416], ["Al", 0.5872, 0.2421, 0.8167], ["Si", 0.0426, 0.9817, 0.3956], ["O", 0.9009, 0.759, 0.4889], ["Si", 0.3483, 0.1848, 0.8485], ["Si", 0.8669, 0.0105, 0.7537], ["N", 0.029, 0.5143, 0.1449], ["O", 0.9133, 0.4988, 0.4651], ["Al", 0.1691, 0.1969, 0.9456], ["N", 0.0104, 0.0458, 0.7458], ["N", 0.5599, 0.886, 0.1065], ["N", 0.8481, 0.3523, 0.8195], ["N", 0.4263, 0.3747, 0.3302], ["O", 0.7593, 0.8982, 0.4374], ["N", 0.7901, 0.8664, 0.1582], ["N", 0.9418, 0.6996, 0.275], ["N", 0.8648, 0.047, 0.8938], ["Si", 0.0036, 0.0854, 0.8813], ["N", 0.1978, 0.7795, 0.1865], ["Al", 0.8098, 0.2717, 0.6938], ["Al", 0.6083, 0.2583, 0.5402], ["Al", 0.0661, 0.7962, 0.2681], ["Si", 0.8804, 0.8077, 0.0544], ["N", 0.6765, 0.2587, 0.94], ["N", 0.9256, 0.345, 0.2875], ["N", 0.8096, 0.1109, 0.6792], ["O", 0.0629, 0.3469, 0.715], ["N", 0.0211, 0.2325, 0.9291], ["Al", 0.0511, 0.5914, 0.0132], ["Si", 0.5295, 0.7841, 0.7593], ["N", 0.4913, 0.3586, 0.5572], ["Al", 0.548, 0.3675, 0.2356], ["N", 0.4045, 0.6985, 0.0617], ["N", 0.1775, 0.0169, 0.1785], ["Al", 0.4096, 0.3602, 0.6884], ["O", 0.8825, 0.3222, 0.5744], ["N", 0.1787, 0.6709, 0.9771], ["O", 0.9951, 0.8729, 0.0523], ["Al", 0.182, 0.5025, 0.4357], ["Si", 0.2929, 0.3335, 0.3136], ["O", 0.2282, 0.844, 0.829], ["N", 0.9615, 0.9267, 0.2936], ["Al", 0.4194, 0.8167, 0.3558], ["N", 0.7039, 0.2928, 0.4253], ["O", 0.0153, 0.514, 0.8805], ["Si", 0.6811, 0.8101, 0.0786], ["N", 0.1295, 0.8699, 0.3971], ["O", 0.0472, 0.72, 0.8128], ["O", 0.2381, 0.6326, 0.7574], ["Si", 0.9714, 0.2341, 0.066], ["Si", 0.1368, 0.2389, 0.4638], ["Al", 0.7744, 0.7799, 0.7976], ["Si", 0.6079, 0.0086, 0.1683], ["N", 0.9904, 0.5663, 0.6491], ["Si", 0.679, 0.5377, 0.1112], ["O", 0.8493, 0.645, 0.8154], ["Al", 0.8556, 0.8878, 0.5534], ["N", 0.2158, 0.2039, 0.8021], ["N", 0.3753, 0.0428, 0.8499], ["Al", 0.5008, 0.6392, 0.1646], ["Al", 0.8387, 0.3717, 0.4382], ["N", 0.4438, 0.7061, 0.6733], ["N", 0.7709, 0.7974, 0.9571], ["O", 0.6472, 0.7251, 0.7653], ["Si", 0.1979, 0.7665, 0.4564], ["N", 0.1839, 0.4224, 0.298], ["Si", 0.9761, 0.6077, 0.7775]]}, "run_times": ["r²SCAN and HSE06 on the channel's crystal in our DFT code (8 atoms): 26 s on 16 vCPUs (Intel Xeon).", "melt, quench and vibrations of the glass with PET-MAD, 6 runs (133 atoms): 2,702 to 4,675 s each on 4 vCPUs (AMD EPYC).", "r²SCAN relaxation of the glass in our DFT code, 6 runs (133 atoms): 99 to 335 s each on 16 vCPUs (AMD EPYC, Intel Xeon).", "levels of the glass in our DFT code, once with HSE06 and twice with dielectric-dependent PBE0, 6 runs (133 atoms): 157 to 650 s each on 16 vCPUs (AMD EPYC, Intel Xeon).", "melt and quench of the insulator on the channel with PET-MAD, 10 runs (256 atoms): 1,063 to 1,541 s each on 16 vCPUs (AMD EPYC, Intel Xeon).", "r²SCAN relaxation of the stack in our DFT code, 10 runs (256 atoms): 133 to 268 s each on 16 vCPUs (Intel Xeon)."]}